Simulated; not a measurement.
{"series": "on hydroxylated β-Ga₂O₃(010), with 5.8 terminal OH and 5.8 bridging OH per nm²: a precursor of Sn binds at O–H and loses NMe₂ as HNMe₂", "what_changes": "the rest of the precursor", "about": "These values are gathered from the members' own records, and the series may have further members that aren't given here. A pair of members is compared in the methods that have both. The methods disagree on it if two put it in opposite orders, each by more than any stated margin, and it's otherwise too close to tell if one is within that margin. Signs are counted likewise. A percentage is null where the mean size is within the margin. Agreement between methods doesn't show that they're right.", "quantities": [{"quantity": "the barrier from the lowest earlier minimum on the surface to the saddle, in eV", "methods_and_checks": ["Plane-wave PAW DFT on slabs in the DFT code, with no zero-point terms. A learned potential proposed the structures, r²SCAN+rVV10 converged them, and any other method is a single point on those. This sort of step missed our check against measurements. Against 4 measured apparent activation energies, of silanes with silica's OH and of water with Al–CH₃, with zero-point terms added, r²SCAN+rVV10 was off by 0.27 eV on average (31% of their mean size), and too low in 2. On the same structures the error was 0.26 eV (30%) in HSE06-D3(BJ), 0.28 eV (33%) in rev-vdW-DF2, 0.48 eV (56%) in RPBE. Of 5 differences over 0.3 eV between those cases, r²SCAN+rVV10 had the right sign in 3, and was off by 0.45 eV (55%) on average. One reference was measured in supercritical CO₂, and one is our slope through two measured rates. No barrier of a metal precursor, or on a nitride, was checked. As a rough test of energies, one molecule's ligand exchanges in r²SCAN+rVV10 released this share of a whole cycle's measured heat, which includes the film's condensation: 72% for Al₂O₃. RPBE has no dispersion term, so can put a state that dispersion binds, as it does a large adsorbed molecule, far too high. The methods' agreement is therefore also counted without it."], "members": [{"member": "Sn(iPr)(NMe₂)₃", "note": "Its own record lists a doubt.", "r²SCAN+rVV10": 0.16, "HSE06-D3(BJ)": 0.21, "rev-vdW-DF2": 0.12, "RPBE": 0.31, "ωB97M-V": 0.31}, {"member": "Sn(tBu)(NMe₂)₃", "note": "Its own record lists a doubt.", "r²SCAN+rVV10": 0.12, "HSE06-D3(BJ)": 0.17, "rev-vdW-DF2": 0.06, "RPBE": 0.15, "ωB97M-V": 0.25}, {"member": "SnMe(NMe₂)₃", "note": "Its own record lists a doubt. Its largest rise ends at a product far above its lowest. DFT also found a path with no barrier, whose end or products lie higher.", "r²SCAN+rVV10": 0.13, "HSE06-D3(BJ)": 0.4, "rev-vdW-DF2": 0.44, "RPBE": 1.36}], "agreement": {"margin": 0.03, "all methods but RPBE": {"on_each_member's_sign": {"agree": 3, "disagree": 0}, "on_each_pair's_order": {"agree": 1, "disagree": 0, "too_close_to_tell": 2}}, "all methods": {"on_each_member's_sign": {"agree": 3, "disagree": 0}, "on_each_pair's_order": {"agree": 1, "disagree": 0, "too_close_to_tell": 2}}, "HSE06-D3(BJ) against r²SCAN+rVV10": {"on_each_member's_sign": {"agree": 3, "disagree": 0}, "on_each_pair's_order": {"agree": 1, "disagree": 0, "too_close_to_tell": 2}, "mean_difference": 0.123, "mean_absolute_difference_as_percent_of_the_mean_size": 90.2, "mean_absolute_difference_in_changes_between_members_as_percent_of_their_mean_size": null}, "rev-vdW-DF2 against r²SCAN+rVV10": {"on_each_member's_sign": {"agree": 3, "disagree": 0}, "on_each_pair's_order": {"agree": 1, "disagree": 0, "too_close_to_tell": 2}, "mean_difference": 0.07, "mean_absolute_difference_as_percent_of_the_mean_size": 100.0, "mean_absolute_difference_in_changes_between_members_as_percent_of_their_mean_size": null}, "ωB97M-V against r²SCAN+rVV10": {"on_each_member's_sign": {"agree": 2, "disagree": 0}, "on_each_pair's_order": {"agree": 1, "disagree": 0}, "mean_difference": 0.14, "mean_absolute_difference_as_percent_of_the_mean_size": 100.0, "mean_absolute_difference_in_changes_between_members_as_percent_of_their_mean_size": 50.0}, "RPBE against r²SCAN+rVV10": {"on_each_member's_sign": {"agree": 3, "disagree": 0}, "on_each_pair's_order": {"agree": 1, "disagree": 0, "too_close_to_tell": 2}, "mean_difference": 0.47, "mean_absolute_difference_as_percent_of_the_mean_size": 343.9, "mean_absolute_difference_in_changes_between_members_as_percent_of_their_mean_size": null}}}, {"quantity": "the largest rise on the whole way from the reactants to the products, any desorption included, in eV", "methods_and_checks": ["Plane-wave PAW DFT on slabs in the DFT code, with no zero-point terms. A learned potential proposed the structures, r²SCAN+rVV10 converged them, and any other method is a single point on those. This sort of step missed our check against measurements. Against 4 measured apparent activation energies, of silanes with silica's OH and of water with Al–CH₃, with zero-point terms added, r²SCAN+rVV10 was off by 0.27 eV on average (31% of their mean size), and too low in 2. On the same structures the error was 0.26 eV (30%) in HSE06-D3(BJ), 0.28 eV (33%) in rev-vdW-DF2, 0.48 eV (56%) in RPBE. Of 5 differences over 0.3 eV between those cases, r²SCAN+rVV10 had the right sign in 3, and was off by 0.45 eV (55%) on average. One reference was measured in supercritical CO₂, and one is our slope through two measured rates. No barrier of a metal precursor, or on a nitride, was checked. As a rough test of energies, one molecule's ligand exchanges in r²SCAN+rVV10 released this share of a whole cycle's measured heat, which includes the film's condensation: 72% for Al₂O₃. RPBE has no dispersion term, so can put a state that dispersion binds, as it does a large adsorbed molecule, far too high. The methods' agreement is therefore also counted without it."], "members": [{"member": "Sn(iPr)(NMe₂)₃", "note": "Its own record lists a doubt.", "r²SCAN+rVV10": 0.47, "HSE06-D3(BJ)": 0.23, "rev-vdW-DF2": 0.33, "RPBE": 0.95, "ωB97M-V": 0.38}, {"member": "Sn(tBu)(NMe₂)₃", "note": "Its own record lists a doubt.", "r²SCAN+rVV10": 0.12, "HSE06-D3(BJ)": 0.17, "rev-vdW-DF2": 0.06, "RPBE": 0.9, "ωB97M-V": 0.25}, {"member": "SnMe(NMe₂)₃", "note": "Its own record lists a doubt. Its largest rise ends at a product far above its lowest. DFT also found a path with no barrier, whose end or products lie higher.", "r²SCAN+rVV10": 1.12, "HSE06-D3(BJ)": 0.97, "rev-vdW-DF2": 0.89, "RPBE": 1.57}], "agreement": {"margin": 0.03, "all methods but RPBE": {"on_each_member's_sign": {"agree": 3, "disagree": 0}, "on_each_pair's_order": {"agree": 3, "disagree": 0}}, "all methods": {"on_each_member's_sign": {"agree": 3, "disagree": 0}, "on_each_pair's_order": {"agree": 3, "disagree": 0}}, "HSE06-D3(BJ) against r²SCAN+rVV10": {"on_each_member's_sign": {"agree": 3, "disagree": 0}, "on_each_pair's_order": {"agree": 3, "disagree": 0}, "mean_difference": -0.113, "mean_absolute_difference_as_percent_of_the_mean_size": 25.7, "mean_absolute_difference_in_changes_between_members_as_percent_of_their_mean_size": 29.0}, "rev-vdW-DF2 against r²SCAN+rVV10": {"on_each_member's_sign": {"agree": 3, "disagree": 0}, "on_each_pair's_order": {"agree": 3, "disagree": 0}, "mean_difference": -0.143, "mean_absolute_difference_as_percent_of_the_mean_size": 25.1, "mean_absolute_difference_in_changes_between_members_as_percent_of_their_mean_size": 17.0}, "ωB97M-V against r²SCAN+rVV10": {"on_each_member's_sign": {"agree": 2, "disagree": 0}, "on_each_pair's_order": {"agree": 1, "disagree": 0}, "mean_difference": 0.02, "mean_absolute_difference_as_percent_of_the_mean_size": 37.3, "mean_absolute_difference_in_changes_between_members_as_percent_of_their_mean_size": 62.9}, "RPBE against r²SCAN+rVV10": {"on_each_member's_sign": {"agree": 3, "disagree": 0}, "on_each_pair's_order": {"agree": 3, "disagree": 0}, "mean_difference": 0.57, "mean_absolute_difference_as_percent_of_the_mean_size": 100.0, "mean_absolute_difference_in_changes_between_members_as_percent_of_their_mean_size": 33.0}}}, {"quantity": "the saddle's energy from the gas, in eV", "methods_and_checks": ["Plane-wave PAW DFT on slabs in the DFT code, with no zero-point terms. A learned potential proposed the structures, r²SCAN+rVV10 converged them, and any other method is a single point on those. This sort of step missed our check against measurements. Against 4 measured apparent activation energies, of silanes with silica's OH and of water with Al–CH₃, with zero-point terms added, r²SCAN+rVV10 was off by 0.27 eV on average (31% of their mean size), and too low in 2. On the same structures the error was 0.26 eV (30%) in HSE06-D3(BJ), 0.28 eV (33%) in rev-vdW-DF2, 0.48 eV (56%) in RPBE. Of 5 differences over 0.3 eV between those cases, r²SCAN+rVV10 had the right sign in 3, and was off by 0.45 eV (55%) on average. One reference was measured in supercritical CO₂, and one is our slope through two measured rates. No barrier of a metal precursor, or on a nitride, was checked. As a rough test of energies, one molecule's ligand exchanges in r²SCAN+rVV10 released this share of a whole cycle's measured heat, which includes the film's condensation: 72% for Al₂O₃. RPBE has no dispersion term, so can put a state that dispersion binds, as it does a large adsorbed molecule, far too high. The methods' agreement is therefore also counted without it."], "members": [{"member": "Sn(iPr)(NMe₂)₃", "note": "Its own record lists a doubt.", "r²SCAN+rVV10": -1.3, "HSE06-D3(BJ)": -1.15, "rev-vdW-DF2": -1.15, "RPBE": 0.95, "ωB97M-V": -1.07}, {"member": "Sn(tBu)(NMe₂)₃", "note": "Its own record lists a doubt.", "r²SCAN+rVV10": -1.3, "HSE06-D3(BJ)": -1.23, "rev-vdW-DF2": -1.19, "RPBE": 0.54, "ωB97M-V": -1.12}, {"member": "SnMe(NMe₂)₃", "note": "Its own record lists a doubt. Its largest rise ends at a product far above its lowest. DFT also found a path with no barrier, whose end or products lie higher.", "r²SCAN+rVV10": -1.11, "HSE06-D3(BJ)": -0.85, "rev-vdW-DF2": -0.68, "RPBE": 1.57}], "agreement": {"margin": 0.03, "all methods but RPBE": {"on_each_member's_sign": {"agree": 3, "disagree": 0}, "on_each_pair's_order": {"agree": 2, "disagree": 0, "too_close_to_tell": 1}}, "all methods": {"on_each_member's_sign": {"agree": 0, "disagree": 3}, "on_each_pair's_order": {"agree": 2, "disagree": 0, "too_close_to_tell": 1}}, "HSE06-D3(BJ) against r²SCAN+rVV10": {"on_each_member's_sign": {"agree": 3, "disagree": 0}, "on_each_pair's_order": {"agree": 2, "disagree": 0, "too_close_to_tell": 1}, "mean_difference": 0.16, "mean_absolute_difference_as_percent_of_the_mean_size": 12.9, "mean_absolute_difference_in_changes_between_members_as_percent_of_their_mean_size": 100.0}, "rev-vdW-DF2 against r²SCAN+rVV10": {"on_each_member's_sign": {"agree": 3, "disagree": 0}, "on_each_pair's_order": {"agree": 2, "disagree": 0, "too_close_to_tell": 1}, "mean_difference": 0.23, "mean_absolute_difference_as_percent_of_the_mean_size": 18.6, "mean_absolute_difference_in_changes_between_members_as_percent_of_their_mean_size": 168.4}, "ωB97M-V against r²SCAN+rVV10": {"on_each_member's_sign": {"agree": 2, "disagree": 0}, "on_each_pair's_order": {"agree": 0, "disagree": 0, "too_close_to_tell": 1}, "mean_difference": 0.205, "mean_absolute_difference_as_percent_of_the_mean_size": 15.8, "mean_absolute_difference_in_changes_between_members_as_percent_of_their_mean_size": null}, "RPBE against r²SCAN+rVV10": {"on_each_member's_sign": {"agree": 0, "disagree": 3}, "on_each_pair's_order": {"agree": 2, "disagree": 0, "too_close_to_tell": 1}, "mean_difference": 2.26, "mean_absolute_difference_as_percent_of_the_mean_size": 182.5, "mean_absolute_difference_in_changes_between_members_as_percent_of_their_mean_size": 442.1}}}, {"quantity": "the adsorption energy, in eV", "methods_and_checks": ["Plane-wave PAW DFT on slabs in the DFT code, with no zero-point terms. A learned potential proposed the structures, r²SCAN+rVV10 converged them, and any other method is a single point on those. This sort of step missed our check against measurements. Against 4 measured apparent activation energies, of silanes with silica's OH and of water with Al–CH₃, with zero-point terms added, r²SCAN+rVV10 was off by 0.27 eV on average (31% of their mean size), and too low in 2. On the same structures the error was 0.26 eV (30%) in HSE06-D3(BJ), 0.28 eV (33%) in rev-vdW-DF2, 0.48 eV (56%) in RPBE. Of 5 differences over 0.3 eV between those cases, r²SCAN+rVV10 had the right sign in 3, and was off by 0.45 eV (55%) on average. One reference was measured in supercritical CO₂, and one is our slope through two measured rates. No barrier of a metal precursor, or on a nitride, was checked. As a rough test of energies, one molecule's ligand exchanges in r²SCAN+rVV10 released this share of a whole cycle's measured heat, which includes the film's condensation: 72% for Al₂O₃. RPBE has no dispersion term, so can put a state that dispersion binds, as it does a large adsorbed molecule, far too high. The methods' agreement is therefore also counted without it."], "members": [{"member": "Sn(iPr)(NMe₂)₃", "note": "Its own record lists a doubt.", "r²SCAN+rVV10": -1.46, "HSE06-D3(BJ)": -1.36, "rev-vdW-DF2": -1.27, "RPBE": 0.64, "ωB97M-V": -1.38}, {"member": "Sn(tBu)(NMe₂)₃", "note": "Its own record lists a doubt.", "r²SCAN+rVV10": -1.42, "HSE06-D3(BJ)": -1.4, "rev-vdW-DF2": -1.25, "RPBE": 0.39, "ωB97M-V": -1.37}, {"member": "SnMe(NMe₂)₃", "note": "Its own record lists a doubt. Its largest rise ends at a product far above its lowest.", "r²SCAN+rVV10": -1.23, "HSE06-D3(BJ)": -1.25, "rev-vdW-DF2": -1.11, "RPBE": 0.21}], "agreement": {"margin": 0.03, "all methods but RPBE": {"on_each_member's_sign": {"agree": 3, "disagree": 0}, "on_each_pair's_order": {"agree": 2, "disagree": 1}}, "all methods": {"on_each_member's_sign": {"agree": 0, "disagree": 3}, "on_each_pair's_order": {"agree": 0, "disagree": 3}}, "HSE06-D3(BJ) against r²SCAN+rVV10": {"on_each_member's_sign": {"agree": 3, "disagree": 0}, "on_each_pair's_order": {"agree": 2, "disagree": 1}, "mean_difference": 0.0333, "mean_absolute_difference_as_percent_of_the_mean_size": 3.4, "mean_absolute_difference_in_changes_between_members_as_percent_of_their_mean_size": 52.2}, "rev-vdW-DF2 against r²SCAN+rVV10": {"on_each_member's_sign": {"agree": 3, "disagree": 0}, "on_each_pair's_order": {"agree": 2, "disagree": 0, "too_close_to_tell": 1}, "mean_difference": 0.16, "mean_absolute_difference_as_percent_of_the_mean_size": 11.7, "mean_absolute_difference_in_changes_between_members_as_percent_of_their_mean_size": 30.4}, "ωB97M-V against r²SCAN+rVV10": {"on_each_member's_sign": {"agree": 2, "disagree": 0}, "on_each_pair's_order": {"agree": 0, "disagree": 0, "too_close_to_tell": 1}, "mean_difference": 0.065, "mean_absolute_difference_as_percent_of_the_mean_size": 4.5, "mean_absolute_difference_in_changes_between_members_as_percent_of_their_mean_size": 75.0}, "RPBE against r²SCAN+rVV10": {"on_each_member's_sign": {"agree": 0, "disagree": 3}, "on_each_pair's_order": {"agree": 0, "disagree": 3}, "mean_difference": 1.78, "mean_absolute_difference_as_percent_of_the_mean_size": 130.2, "mean_absolute_difference_in_changes_between_members_as_percent_of_their_mean_size": 287.0}}}]}